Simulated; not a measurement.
{"formula": "PbWF5", "space_group": "C2/c", "property": "refractive index and optical absorption", "method": {"name": "r²SCAN+U by independent particles, moved to HSE06's gap, without excitons, local fields, phonons or spin–orbit coupling", "program": "dft", "known_error": "We have no test on magnets, and in our tests on 54 other crystals with direct gaps over 1.2 eV, it missed the refractive index measured below the gap by 3% on average."}, "notes": ["In a magnet one shift for all transitions is crude, and those within an ion's own shell, which colour many such crystals, are missing. With Pb, spin–orbit coupling could lower the edge by anything from almost nothing to about 1.2 eV, and no value from this spectrum is corrected for that. If p, d or f levels of Pb and W form a band edge, spin–orbit coupling mixes them, which can brighten a weak or forbidden transition, though not one that parity forbids, and can shrink the spread between polarisations.", "Spin–orbit coupling, which is left out, may change the gap and this spectrum.", "The onsets share the error of HSE06's gap. In our one test on a magnet of a 4d or 5d metal HSE06's gap was about 2 eV wider than the measured one, and in 44 magnetic insulators of 3d metals it missed by 0.7 eV on average.", "The remaining notes are on the crystal's structure and ground state.", "The gap in r²SCAN+U may be too narrow, but a U on Mo or W can also open a gap in a crystal that is really a metal.", "The magnetic orders were compared without spin–orbit coupling, which is strong on W, and can change which is lowest.", "r²SCAN+U can choose the wrong magnetic order, or give one to a crystal that really has none."], "values": {"refractive_index_at_long_wavelengths": 1.68, "electronic_permittivity": 2.82, "refractive_index_at_589_nm": 1.71, "refractive_index_at_589_nm_by_polarisation": {"at 14° from c": 1.7, "at 6° from b": 1.7, "at 34° from a": 1.73}, "birefringence_at_long_wavelengths": 0.028, "birefringence_at_589_nm": 0.033, "abbe_number": null, "onset_of_direct_absorption_at_1_per_μm_eV": 3.32, "onset_above_band_gap_eV": 0.68, "onset_of_direct_absorption_at_10_per_μm_eV": 5.67, "direct_absorption_at_589_nm_per_μm": 0, "efficiency_of_an_ideal_solar_cell_0.5_μm_thick_by_direct_absorption_percent": 2.9}, "structure": {"cell": {"a": 9.264, "b": 7.078, "c": 8.09, "beta": 111.21}, "sites": [["Pb", "4e", 0, 0.4728, 0.25], ["W", "4a", 0, 0, 0], ["F", "4e", 0, 0.0823, 0.25], ["F", "8f", 0.0278, 0.29, 0.5473], ["F", "8f", 0.2342, 0.0464, 0.1005]], "relaxed_in": "r²SCAN+U (U = 3 eV on W)", "starting_structure": "a calculated one from the Alexandria database"}, "ground_state": {"method": "r²SCAN+U", "program": "dft", "energy_above_hull_meV_per_atom": 26, "magnetic_order": "antiferromagnetic"}, "notes_on_the_results": {"notes": ["Every transition is moved down by 0.26 eV, which makes the least direct gap 2.66 eV, as in HSE06. That is also its band gap, to within 0.02 eV.", "The transition across r²SCAN+U's least direct gap is forbidden or nearly so: its Kane energy 2|p|²/m is under 0.01 eV. The first transition at that point whose mean Kane energy is 1 eV or more lies 2.83 eV higher.", "Direct absorption that is under 1 per μm, but can still matter in a thick piece, begins at the least direct gap of 2.66 eV.", "Some polarisation reaches 1 per μm at 3.14 eV, and at 3.55 eV all of them do, a spread of 0.40 eV. The first polarisation lies nearly perpendicular to the bc plane and the last at 18° from c, 86° apart. In between, the strongest absorption falls back to 1.9 per μm, at 3.52 eV.", "Up to 10 eV, the mean ε₂, smoothed by 0.1 eV, has peaks of 0.45 at 5.1 eV, 3.3 at 7.0 eV and 3.3 at 8.9 eV.", "The mean index rises by 0.0291 from 656 to 486 nm, for an Abbe number of 24.5, which doesn't count, since the crystal absorbs at or near those wavelengths.", "Sunlight (AM1.5G) offers 4.6 mA/cm² above the band gap of 2.64 eV, of which a film 500 nm thick on a mirror, with no reflection at its front, absorbs 1.4. With only the radiative loss of a perfect absorber with that gap, a film's efficiency would be 2.9%."]}, "run_times": {"this_property": ["HSE06 single point with band energies (28 atoms, 18 k-points, bands at 6 k-points, spin-polarised): 34 s on 16 vCPUs (AMD EPYC).", "PBEsol+U single point (28 atoms, 6 k-points, spin-polarised): 5 s on 4 vCPUs (AMD EPYC).", "HSE06 single point (28 atoms, 18 k-points, spin-polarised): 28 s on 16 vCPUs (AMD EPYC).", "r²SCAN+U single point with independent-particle optics (28 atoms, 96 k-points, 245 bands, k·p interpolation between the k-points, spin-polarised): 2.5 min on 16 vCPUs (AMD EPYC).", "r²SCAN+U single point with independent-particle optics (28 atoms, 96 k-points, 1 k-point for the optics, 68 empty bands, spin-polarised): 59 s on 16 vCPUs (AMD EPYC).", "Together these used 73 vCPU-minutes."]}}